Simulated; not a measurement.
{"formula": "RbMnPuS3", "space_group": "Cmcm", "property": "relaxed structure and formation energy", "method": {"name": "r²SCAN+rVV10", "program": "dft", "known_error": "On compounds of Pa to Cm in our tests, with or without rVV10, it missed over 50 measured formation enthalpies by 0.07 to 0.08 eV per atom and 147 volumes by 2.2% on average."}, "notes": ["A learned potential took the relaxation's first steps, and DFT finished it. No distortion of lower symmetry was looked for, except any that an order of spins or orbitals brings, so the crystal may be unstable against one.", "The values with spin–orbit coupling rest on a further run, with no atom moved and the spins started along c. All the others leave it out. With Pa to Cm we haven't tested the coupling's effect on the formation energy against measurement, and it can differ much between functionals and between programs.", "The hull is built from a list of measured and predicted phases of these elements, in the same method. Most of those were relaxed by a learned potential and then loosely by DFT, which in a few left the potential's cell as it was.", "In our tests the cohesive energies of 22 transition metals missed by 0.4 eV per atom on average, and a compound carries its elements' errors in proportion.", "In our tests the cohesive energies of Th to Cm missed by up to 1 eV per atom.", "The density takes Pu's mass number as 244.", "A label such as S1 counts that element's sites, in the structure's order.", "Our list of phases has no other structure of this formula, so none was compared.", "A partly filled 5f shell has several states in r²SCAN, and a calculation can end in one that is up to 0.1 eV per atom above the lowest, with another gap and another ranking of the magnetic orders.", "The moments on plutonium are the spins alone, without the orbital moment, which opposes the spin and is usually as large or larger. The real moments on plutonium, and their order, may be quite different, or they may vanish. With five 5f electrons plutonium's real moment is about 1 μB at most, and with six it is zero, so a larger spin here doesn't mean a larger real moment.", "Plutonium has no stable isotope, so this crystal is radioactive.", "Its two gaps alone don't show whether spin–orbit coupling has inverted the bands.", "With spin–orbit coupling a gap in r²SCAN+rVV10 is usually too narrow, unless the bands are inverted, so it needn't be nearer the real one than the gap without.", "r²SCAN+rVV10 can choose the wrong magnetic order, or give one to a crystal that really has none."], "values": {"formation_energy_eV_per_atom": -1.666, "energy_above_hull_meV_per_atom": 24, "cohesive_energy_eV_per_atom": 4.54, "band_gap_eV": 0.55, "gap_is_direct": false, "least_direct_gap_eV": 0.71, "density_g_per_cm3": 5.03, "volume_Å3_per_atom": 26.46, "magnetic_order": "ferrimagnetic", "kind_of_order_is_decided_in_this_method": null, "net_moment_μB_per_formula_unit": 0.0, "formation_energy_with_spin_orbit_eV_per_atom": -1.656, "band_gap_with_spin_orbit_eV": 0.31, "dimensions_of_bonding": 3, "is_polar": false, "nearest_neighbours_Å": {"Mn–S": 2.36, "Pu–S": 2.79, "Rb–S": 3.35}, "neighbours": {"Rb": "8 S (2 at 3.35, 4 at 3.50 and 2 at 3.75 Å)", "Mn": "4 S (2 at 2.36 and 2 at 2.46 Å) [MnS₄ tetrahedron, angles 106 to 118°]", "Pu": "6 S (4 at 2.79 and 2 at 2.80 Å) [PuS₆ octahedron, angles 85 to 95°]", "S1": "2 Mn at 2.46 Å (114° apart), 2 Pu at 2.80 Å and 2 Rb at 3.35 Å", "S2": "1 Mn at 2.36 Å, 2 Pu at 2.79 Å and 3 Rb (2 at 3.50 and 1 at 3.75 Å)"}, "shortest_distances_of_other_pairs_Å": {"Mn–Pu": 3.43, "Rb–Mn": 3.8}, "lowest_mixture_of_other_formulas": [{"formula": "Rb2Mn3S4", "space_group": "Ibam", "share_of_atoms": 0.5, "formation_energy_eV_per_atom": -1.315, "structure_is_from": "the Materials Project"}, {"formula": "Pu2S3", "space_group": "Pnma", "share_of_atoms": 0.278, "formation_energy_eV_per_atom": -2.157, "structure_is_by_analogy": true}, {"formula": "RbPuS2", "space_group": "R-3m", "share_of_atoms": 0.222, "formation_energy_eV_per_atom": -1.953, "structure_is_by_analogy": true}], "energy_above_that_mixture_meV_per_atom": 24}, "structure": {"cell": {"a": 4.129, "b": 14.333, "c": 10.73}, "sites": [["Rb", "4c", 0, 0.2598, 0.25], ["Mn", "4c", 0, 0.5373, 0.25], ["Pu", "4a", 0, 0, 0], ["S", "4c", 0, 0.9443, 0.25], ["S", "8f", 0, 0.3777, 0.562]], "relaxed_in": "r²SCAN+rVV10", "before_relaxation": {"source": "a calculated one from the Alexandria database", "space_group": "Cmcm", "cell": {"a": 4.074, "b": 14.792, "c": 10.653}, "sites": [["Rb", "4c", 0, 0.2592, 0.25], ["Mn", "4c", 0, 0.5347, 0.25], ["Pu", "4a", 0, 0, 0], ["S", "4c", 0, 0.9451, 0.25], ["S", "8f", 0, 0.3827, 0.5615]]}}, "notes_on_the_results": {"notes": ["Through its 4 S, Mn shares edges with 4 Pu, and corners with 2 Mn (Mn–S–Mn 114°). Through its 6 S, Pu shares edges with 4 Mn and 2 Pu, and corners with 2 Pu (Pu–S–Pu 147°). That count leaves out Rb.", "The formation energy is relative to bcc Rb, antiferromagnetic δ-Mn (lower in r²SCAN+rVV10 than its usual form), distorted δ-Pu (not its usual form, antiferromagnetic in r²SCAN+rVV10, unlike the real metal) and orthorhombic S₈.", "The band gap is indirect, from Γ to a point near k = (0.54, 0, 0). Both edges of the gap belong to the spin of the negative moments. The least direct gap within one spin lies at a point near k = (0.52, 0, 0). r²SCAN puts the filled 5f levels of plutonium too high and the empty ones too low, so the real gap may be much wider than r²SCAN's. Here k is in the reciprocal axes of the conventional cell.", "A run with spin–orbit coupling can settle in several states, so it was started both afresh and from the saved density of a run without the coupling. The start from the density gives the values with the coupling, since it ended 16 meV per Pu atom below the fresh start, which had a gap of 0.27 eV. These starts can't rule out a still lower state. Each run that read the density was on the DFT code, and its time includes a repeat of the run that saved it."]}, "run_times": {"relaxation_and_ground_state": ["The learned potential PET-OMat, first guess at the structure, which DFT may not use (12 atoms): 12 s on 4 vCPUs (Intel Xeon).", "r²SCAN+rVV10 single point (12 atoms, 48 k-points, spin-polarised): 96 s on 4 vCPUs (Intel Xeon).", "r²SCAN+rVV10 single point, 17 runs (spin-polarised): from 14 s (12 atoms, 80 k-points, light settings) to 1.7 min (24 atoms, 72 k-points) on 16 vCPUs, summing to 11 min.", "r²SCAN+rVV10 relaxation, 5 runs (spin-polarised): from 90 s (12 atoms, 81 k-points, 6 steps) to 6.7 min (24 atoms, 36 k-points, 6 steps) on 16 vCPUs (Intel Xeon), summing to 20 min.", "r²SCAN+rVV10 single point with band energies, 3 runs (12 atoms, spin-polarised): from 15 s (48 k-points, bands at 17 k-points) to 84 s (144 k-points, bands at 99 k-points) on 16 vCPUs, summing to 2.0 min.", "r²SCAN+rVV10+SOC single point with band energies, 2 runs (12 atoms, 48 k-points): 2.2 min (bands at 17 k-points) and 2.5 min (with a search for the band edges over many further k-points) on 16 vCPUs.", "r²SCAN+rVV10+SOC single point with band energies, 2 runs (12 atoms, 48 k-points): 10 min (bands at 17 k-points) and 36 min (with a search for the band edges over many further k-points) on 4 vCPUs (Intel Xeon).", "Together these used 13 vCPU-hours."]}}